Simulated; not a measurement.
{"formula": "C18H8O2S2", "space_group": "P2_1/c", "property": "orbital make-up of the electronic states", "method": {"name": "r²SCAN+rVV10, with Löwdin's projections of the states", "program": "our DFT code", "known_error": "In our tests on 61 crystals, our DFT code and VASP agreed within 0.05 eV on a centre and 1 point on a share nine times in ten, but another choice of orbitals often changes a share by 10 to 60% of itself, and typically moves a centre by 0.1 eV, or by 0.3 for an early metal's d and 0.7 for a metal's p."}, "notes": ["Our DFT code projects the states on free atoms' orbitals, made orthogonal by Löwdin's method, and our own script averages over energy, so counts and shares are approximate.", "A shell's centre is the mean energy of the middle 80% of its filled states, over all its element's atoms, and its marks are the means around their 10% and 90% points. Its count includes its share of the bonds, so a formally empty shell has one too.", "Energies are from the valence-band top, and states are counted down to −12 eV. A shell may have gaps between its marks, so its centre is a mean and needn't be a level. Weight in a distant band can pull a mark far out, and the centre too.", "The shares of the highest filled and the lowest empty state are means over any states that are degenerate with them. Those within 0.3 eV can differ, since a flatter band nearby can outweigh that state.", "The rest of the states lies in shells that aren't named, such as most elements' outer s, or in no orbital, as between the atoms."], "caution": "Some of these results are doubtful; see the notes after them.", "values": {"filled_shells": {"C 2p": {"electrons_per_atom": 2.7, "centre_eV": -5.37, "lower_mark_eV": -9.7, "upper_mark_eV": -1.4}, "H 1s": {"electrons_per_atom": 0.7, "centre_eV": -6.88, "lower_mark_eV": -10.4, "upper_mark_eV": -3.9}, "O 2p": {"electrons_per_atom": 4.6, "centre_eV": -3.66, "lower_mark_eV": -7.0, "upper_mark_eV": -1.0}, "S 3p": {"electrons_per_atom": 3.6, "centre_eV": -4.44, "lower_mark_eV": -8.0, "upper_mark_eV": -1.9}}, "shares_within_0.3_eV_of_the_valence_band_top_percent": {"C 2p": 95, "O 2p": 2, "S 3p": 1, "the rest": 2}, "shares_within_0.3_eV_of_the_conduction_band_bottom_percent": {"C 2p": 72, "S 3p": 14, "O 2p": 9, "the rest": 4}, "shares_of_the_highest_filled_state_percent": {"C 2p": 96, "O 2p": 2, "S 3p": 1, "the rest": 2}, "shares_of_the_lowest_empty_state_percent": {"C 2p": 72, "S 3p": 14, "O 2p": 8, "the rest": 5}}, "structure": {"cell": {"a": 6.242, "b": 5.319, "c": 18.718, "beta": 97.91}, "sites": [["C", "4e", 0.0353, 0.0563, 0.1167], ["C", "4e", 0.0452, 0.1754, 0.8566], ["C", "4e", 0.0893, 0.686, 0.4402], ["C", "4e", 0.1008, 0.7192, 0.1979], ["C", "4e", 0.2387, 0.1193, 0.152], ["C", "4e", 0.2505, 0.2648, 0.8869], ["C", "4e", 0.2886, 0.594, 0.4691], ["C", "4e", 0.3709, 0.1334, 0.9416], ["C", "4e", 0.4131, 0.7318, 0.5295], ["H", "4e", 0.0266, 0.6441, 0.9616], ["H", "4e", 0.0862, 0.5468, 0.2273], ["H", "4e", 0.3161, 0.0635, 0.3676], ["H", "4e", 0.3363, 0.2207, 0.6414], ["O", "4e", 0.3389, 0.5794, 0.0553], ["S", "4e", 0.3255, 0.6, 0.7149]], "relaxed_in": "r²SCAN+rVV10", "starting_structure": "a measured one from the Crystallography Open Database"}, "ground_state": {"method": "r²SCAN+rVV10", "program": "our DFT code", "energy_above_hull_meV_per_atom": 233, "magnetic_order": "none"}, "notes_on_the_results": {"notes": ["What a shell has below the lowest energy that is counted, as in the 2s bands of N, O and F, is left out, so its count can be short. That limit may run through a band here, so the marks and centres of H 1s may depend on it.", "The remaining notes are on the crystal's structure and ground state.", "In our tests on crystals of molecules, so narrow a gap in r²SCAN+rVV10 was typically 25 to 40% narrower than HSE06's, which may itself be too narrow."]}, "run_times": {"this_property": ["Our DFT code, r²SCAN+rVV10 single point with density of states (60 atoms, 60 k-points, 297-point k-mesh for the density of states): 2.1 min on 16 vCPUs (Intel Xeon)."]}}